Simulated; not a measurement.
{"material": "amorphous SiO₂/largely crystalline HfO₂ with an oxide layer of Ag, at 10.9×10¹⁴ cations/cm²", "family": "thinner and thicker dipole layers between amorphous silica and largely crystalline hafnia", "design": {"dopant": "Ag", "codopant": null, "share": 50, "cations": 12}, "added_cations_1e14_per_cm2": {"Ag": 10.88}, "method": "Learned potentials made this structure. NEP89 quenched the two films, and PET-MAD relaxed them, and then, with every mass set to 25 u, melted the middle of the stack at 5000 K, held it at 3200 K for 4.5 ps, cooled it to 1400 K in 9 ps and then to 100 K, and relaxed it. r²SCAN at 500 eV (PAW, Γ point, dipole correction) then relaxed it for up to 12 steps, towards 0.12 eV/Å. Atoms tagged 0 stayed where the potentials put them, and those tagged 2 moved as one body. The undoped stacks' and crystalline oxides' values were calculated beforehand in the DFT code, with the same PAW files. A threshold shift is the vacuum step of a blank, which is the same stack with a layer of HfO₂, less this stack's. The blank's layer has as many cations as this one. What HSE06 adds to the blank is taken from a blank with eight. No cell was tested for whether bonds still join the silica to the hafnia.", "check_against_measurements": "At this dose the method failed its check. With La, Al and Y, mean shifts from the blank were 0.37 V off, where predicting no shift gives 0.29, though the three came out in the measured order. From the stack with no layer, which wasn't the check's zero, they were 0.20 V off. The measured values were interpolated or scaled from other doses, and the other elements and quantities are unchecked at this one. No measured shift was compared for Ag.", "limits": "There is no silicon channel, gate metal or fixed charge, and the layer was put at the interface by hand. The potentials have no explicit long-range electrostatics. PET-MAD's energies favour large dipoles more than r²SCAN's do, so it probably exaggerates differences between layers. The slab's free faces can set its gap. The melt's height is fixed by an assumed volume for each oxide, which the added thickness mostly repeats.", "note": "This is one small glass. Its step scatters from glass to glass by 0.6 to 1.2 V, depending on the layer, so only the mean of many is a prediction. A state's shares are as the DFT code divides it among the atoms, and another division would give other shares.", "zero_of_the_shifts": "The blank only adds HfO₂ to HfO₂, which should shift nothing, yet its vacuum step lies 0.41 ± 0.05 V from that of the stack with no layer, for an unknown cause. So the zero of these shifts is unsure by about that much, and those from the blank were mostly more negative than the measured ones.", "threshold_shift_of_all_cells_V": {"mean": -1.134, "standard_error": 0.082, "cells": 111, "mean_from_the_stack_with_no_layer": -0.73}, "r2SCAN": {"vacuum_step_hafnia_less_silica_eV": -1.121, "slab_gap_eV": 1.943, "highest_filled_state_shares": {"O": 0.37, "Si": 0.0, "Hf": 0.02, "Ag": 0.6}, "lowest_empty_state_shares": {"O": 0.38, "Si": 0.01, "Hf": 0.05, "Ag": 0.56}, "threshold_shift_V": -1.67, "largest_force_left_eV_per_angstrom": 0.089, "dopants": {"Ag": {"effective_coordination_number": 3.28, "oxygen_bond_angstrom": 2.318, "share_of_its_oxygens_on_Si": 0.24, "share_of_its_oxygens_on_Hf": 0.93}}, "Si_O_Si_bridges": 43, "oxygens_on_one_Si": 10, "O_O_bonds": 0}, "structure_from_the_learned_potentials": {"cell_angstrom": [10.5, 10.5, 30.0], "elements": "O O O O O O Si O O O O Si O Si O O O O O O Si Si O O O Si O O Si Si O O Si O O O Si Si O O O Si O Si O Si O O O O O Si Si Si O O Si Si O Si O Si O Si O O O Si O O O Si O Hf Hf O O Hf O Hf Hf O O Hf O O Hf O O O O O Hf Hf Hf O O O O O O Hf O Hf O O O Hf O Hf O Hf Hf Hf O O Hf O O O O O O Hf O O O O O O O O Hf O O O Hf Hf O O Hf Hf O O Ag Ag Ag O Ag O Ag Ag O Ag O O Ag Ag Ag Ag O Ag", "tags": "011100101001001010101011100101000010110010110100011001110010010011011101122211221122222221111111222122221222111221111121211112221121122121222111111111111111111111", "positions_angstrom": [[5.513, 0.102, 5.744], [9.544, 0.516, 9.808], [9.194, 6.812, 9.918], [6.572, 7.217, 10.454], [1.048, 9.253, 6.507], [4.401, 6.578, 8.632], [4.385, 3.61, 9.902], [0.268, 1.223, 5.703], [8.408, 6.898, 12.404], [9.171, 1.807, 7.689], [7.974, 6.078, 5.574], [6.155, 1.315, 11.452], [6.774, 4.021, 6.553], [9.333, 6.546, 8.316], [7.82, 1.288, 11.678], [2.059, 8.61, 8.821], [8.361, 9.141, 11.117], [5.366, 3.629, 8.634], [0.057, 6.19, 13.824], [2.837, 3.448, 9.194], [5.246, 7.641, 9.585], [8.251, 4.642, 6.353], [1.977, 5.299, 15.401], [2.677, 5.863, 13.013], [5.173, 2.53, 10.878], [6.03, 10.327, 8.758], [4.247, 4.987, 6.59], [6.117, 0.154, 10.311], [10.263, 1.562, 8.841], [2.474, 8.195, 10.318], [8.074, 7.434, 7.762], [4.642, 2.486, 6.335], [9.298, 1.867, 6.069], [9.106, 3.44, 5.631], [10.245, 0.261, 12.23], [2.879, 0.58, 6.243], [9.05, 6.864, 13.911], [2.64, 5.414, 11.473], [4.71, 0.629, 8.217], [7.489, 8.835, 5.648], [2.18, 0.166, 13.304], [4.408, 0.924, 6.627], [1.684, 9.263, 11.221], [1.356, 0.179, 11.936], [7.22, 0.104, 7.704], [1.654, 6.366, 14.195], [5.75, 8.758, 8.521], [9.016, 5.047, 7.742], [2.831, 7.26, 6.687], [1.866, 1.492, 11.037], [5.574, 1.035, 12.917], [1.318, 0.357, 6.623], [1.547, 7.996, 7.414], [1.672, 2.95, 10.289], [2.038, 6.654, 10.618], [1.665, 4.104, 11.429], [7.268, 7.373, 6.328], [4.265, 6.544, 7.01], [8.014, 6.032, 14.85], [5.257, 3.793, 7.022], [1.049, 0.831, 8.16], [5.821, 0.944, 19.025], [5.643, 7.14, 6.368], [7.098, 10.354, 6.092], [4.102, 4.891, 10.908], [4.092, 8.253, 10.567], [0.276, 7.023, 7.696], [8.945, 0.156, 11.248], [6.901, 1.745, 18.046], [0.24, 2.921, 9.556], [8.124, 0.929, 5.431], [8.123, 7.528, 10.946], [2.078, 3.043, 17.352], [0.435, 1.903, 24.139], [0.435, 7.158, 24.137], [5.688, 3.056, 24.56], [2.585, 9.357, 16.778], [5.493, 3.868, 19.03], [9.189, 8.308, 24.562], [9.186, 9.743, 23.033], [0.033, 0.327, 19.637], [9.247, 9.835, 20.886], [2.18, 8.306, 24.563], [7.435, 7.16, 24.142], [7.434, 0.654, 22.552], [3.934, 0.654, 22.55], [2.185, 4.492, 23.04], [5.686, 8.308, 24.569], [9.186, 5.866, 24.51], [5.812, 4.682, 20.865], [8.868, 3.241, 16.252], [1.512, 9.682, 19.013], [9.031, 8.946, 16.51], [3.18, 4.751, 17.012], [3.044, 9.556, 14.815], [7.123, 4.978, 18.624], [7.438, 3.38, 22.746], [3.935, 5.905, 22.555], [0.438, 5.897, 22.557], [7.516, 8.216, 17.582], [0.437, 3.371, 22.748], [3.934, 7.156, 24.141], [5.682, 0.616, 24.507], [2.184, 9.741, 23.032], [1.851, 7.271, 19.959], [0.435, 8.621, 22.739], [2.188, 5.864, 24.512], [5.687, 4.497, 23.036], [6.449, 7.485, 20.154], [2.352, 0.798, 17.52], [0.028, 7.821, 17.186], [5.685, 9.744, 23.038], [9.189, 4.494, 23.039], [7.887, 8.829, 19.63], [3.553, 4.334, 18.992], [9.042, 10.115, 18.399], [1.241, 3.441, 19.214], [0.48, 5.21, 18.595], [2.183, 3.053, 24.568], [3.178, 1.011, 15.639], [3.936, 3.379, 22.751], [5.041, 4.119, 16.84], [9.198, 4.706, 20.945], [0.354, 6.079, 20.446], [4.851, 8.875, 14.737], [9.184, 0.613, 24.506], [3.936, 8.628, 22.752], [0.434, 0.647, 22.554], [9.843, 2.278, 19.227], [1.688, 4.46, 20.871], [7.434, 5.906, 22.558], [4.457, 0.63, 18.194], [7.522, 5.796, 20.422], [9.186, 3.056, 24.565], [5.683, 5.866, 24.51], [3.347, 6.7, 17.479], [7.436, 1.91, 24.135], [1.794, 7.936, 18.034], [7.434, 8.628, 22.751], [2.184, 0.611, 24.504], [3.934, 1.906, 24.136], [8.916, 1.646, 17.305], [8.36, 0.279, 15.91], [9.108, 7.172, 20.024], [5.5, 7.153, 17.724], [3.605, 2.038, 13.442], [8.131, 2.146, 20.774], [1.976, 7.892, 14.515], [7.028, 0.624, 14.362], [1.812, 1.521, 19.53], [0.144, 4.129, 15.677], [5.635, 9.769, 16.61], [0.36, 0.88, 17.239], [3.372, 2.041, 20.881], [9.122, 8.334, 14.602], [5.532, 2.15, 20.086], [4.123, 6.824, 20.377], [6.946, 4.264, 15.733], [6.273, 7.337, 14.811], [9.014, 5.714, 17.339], [6.402, 10.188, 19.825], [5.16, 2.022, 15.904]]}, "structure_after_r2SCAN": {"cell_angstrom": [10.5, 10.5, 30.0], "elements": "O O O O O O Si O O O O Si O Si O O O O O O Si Si O O O Si O O Si Si O O Si O O O Si Si O O O Si O Si O Si O O O O O Si Si Si O O Si Si O Si O Si O Si O O O Si O O O Si O Hf Hf O O Hf O Hf Hf O O Hf O O Hf O O O O O Hf Hf Hf O O O O O O Hf O Hf O O O Hf O Hf O Hf Hf Hf O O Hf O O O O O O Hf O O O O O O O O Hf O O O Hf Hf O O Hf Hf O O Ag Ag Ag O Ag O Ag Ag O Ag O O Ag Ag Ag Ag O Ag", "tags": "011100101001001010101011100101000010110010110100011001110010010011011101122211221122222221111111222122221222111221111121211112221121122121222111111111111111111111", "positions_angstrom": [[5.513, 0.102, 5.744], [9.541, 0.53, 9.813], [9.187, 6.811, 9.917], [6.57, 7.219, 10.446], [1.048, 9.253, 6.507], [4.401, 6.578, 8.632], [4.384, 3.604, 9.906], [0.268, 1.223, 5.703], [8.378, 6.924, 12.406], [9.171, 1.807, 7.689], [7.974, 6.078, 5.574], [6.144, 1.295, 11.451], [6.774, 4.021, 6.553], [9.333, 6.546, 8.316], [7.808, 1.282, 11.675], [2.059, 8.61, 8.821], [8.37, 9.149, 11.102], [5.366, 3.629, 8.634], [0.075, 6.345, 13.762], [2.837, 3.448, 9.194], [5.244, 7.645, 9.584], [8.251, 4.642, 6.353], [1.935, 5.418, 15.383], [2.676, 5.9, 12.997], [5.191, 2.538, 10.882], [6.03, 10.327, 8.758], [4.247, 4.987, 6.59], [6.107, 0.144, 10.308], [10.263, 1.562, 8.841], [2.477, 8.215, 10.323], [8.074, 7.434, 7.762], [4.642, 2.486, 6.335], [9.298, 1.867, 6.069], [9.106, 3.44, 5.631], [10.255, 0.271, 12.229], [2.879, 0.58, 6.243], [9.055, 6.964, 13.895], [2.632, 5.431, 11.463], [4.71, 0.629, 8.217], [7.489, 8.835, 5.648], [2.209, 0.255, 13.295], [4.408, 0.924, 6.627], [1.712, 9.294, 11.233], [1.371, 0.216, 11.939], [7.22, 0.104, 7.704], [1.664, 6.474, 14.158], [5.75, 8.758, 8.521], [9.016, 5.047, 7.742], [2.831, 7.26, 6.687], [1.851, 1.512, 11.012], [5.529, 0.961, 12.886], [1.318, 0.357, 6.623], [1.547, 7.996, 7.414], [1.662, 2.967, 10.279], [2.035, 6.673, 10.608], [1.647, 4.132, 11.407], [7.268, 7.373, 6.328], [4.265, 6.544, 7.01], [8.074, 6.123, 14.883], [5.257, 3.793, 7.022], [1.049, 0.831, 8.16], [5.793, 1.136, 18.986], [5.643, 7.14, 6.368], [7.098, 10.354, 6.092], [4.093, 4.89, 10.91], [4.095, 8.261, 10.566], [0.276, 7.023, 7.696], [8.95, 0.164, 11.254], [6.877, 1.839, 17.953], [0.235, 2.935, 9.536], [8.124, 0.929, 5.431], [8.118, 7.539, 10.94], [2.068, 3.214, 17.358], [0.362, 2.132, 24.137], [0.363, 7.387, 24.135], [5.615, 3.285, 24.558], [2.545, 9.534, 16.746], [5.409, 4.113, 19.057], [9.116, 8.536, 24.56], [9.114, 9.972, 23.031], [0.0, 0.508, 19.598], [9.194, 10.053, 20.865], [2.108, 8.534, 24.561], [7.362, 7.388, 24.14], [7.362, 0.882, 22.55], [3.862, 0.882, 22.548], [2.113, 4.721, 23.038], [5.613, 8.536, 24.567], [9.113, 6.094, 24.508], [5.738, 4.907, 20.875], [8.802, 3.359, 16.153], [1.5, 9.876, 18.992], [8.988, 9.057, 16.476], [3.147, 4.918, 16.992], [3.078, 9.665, 14.813], [7.037, 5.202, 18.62], [7.366, 3.609, 22.743], [3.863, 6.134, 22.553], [0.366, 6.125, 22.555], [7.486, 8.348, 17.564], [0.364, 3.599, 22.746], [3.862, 7.385, 24.139], [5.61, 0.844, 24.505], [2.112, 9.97, 23.03], [1.772, 7.448, 19.934], [0.363, 8.849, 22.737], [2.116, 6.092, 24.509], [5.614, 4.725, 23.034], [6.391, 7.703, 20.136], [2.334, 0.986, 17.497], [0.016, 7.981, 17.151], [5.612, 9.973, 23.036], [9.116, 4.723, 23.037], [7.854, 9.034, 19.612], [3.477, 4.592, 18.989], [9.037, 10.244, 18.351], [1.184, 3.629, 19.198], [0.369, 5.368, 18.591], [2.111, 3.281, 24.566], [3.203, 1.165, 15.628], [3.863, 3.608, 22.749], [4.985, 4.257, 16.858], [9.117, 4.902, 20.942], [0.278, 6.262, 20.436], [4.884, 8.987, 14.761], [9.112, 0.842, 24.504], [3.864, 8.856, 22.75], [0.362, 0.875, 22.552], [9.777, 2.443, 19.174], [1.6, 4.648, 20.86], [7.362, 6.135, 22.556], [4.406, 0.811, 18.202], [7.457, 6.015, 20.425], [9.113, 3.284, 24.563], [5.611, 6.094, 24.508], [3.286, 6.878, 17.433], [7.363, 2.138, 24.133], [1.763, 8.126, 18.012], [7.362, 8.856, 22.749], [2.111, 0.84, 24.502], [3.862, 2.134, 24.134], [8.897, 1.791, 17.236], [8.396, 0.395, 15.848], [9.048, 7.375, 20.041], [5.443, 7.296, 17.738], [3.669, 2.145, 13.545], [8.131, 2.351, 20.785], [2.045, 7.991, 14.46], [6.961, 0.599, 14.372], [1.755, 1.716, 19.536], [0.114, 4.226, 15.62], [5.624, 9.892, 16.68], [0.346, 1.07, 17.214], [3.348, 2.271, 20.854], [9.09, 8.447, 14.558], [5.528, 2.366, 20.026], [4.054, 7.099, 20.357], [6.857, 4.433, 15.714], [6.291, 7.425, 14.861], [8.954, 5.828, 17.265], [6.367, 10.392, 19.811], [5.239, 2.134, 15.912]]}, "run_times": ["melt and quench of 2 cells with the learned potential PET-MAD, 64 runs (162 atoms): 2,714 to 6,648 s each on 4 vCPUs (AMD EPYC, Intel Xeon).", "r²SCAN relaxation, 126 runs (162 atoms): 126 to 1,139 s each on 16 vCPUs (AMD EPYC, Intel Xeon).", "HSE06 single point, 3 runs (162 atoms): 479 to 527 s each on 16 vCPUs (AMD EPYC)."]}